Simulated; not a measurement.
{"film": "amorphous In–Ga–Zn oxide (In:Ga:Zn = 5:1:6)", "defect": "two added H, from a split H₂", "method": "Plane-wave PAW DFT in VASP 6.6.1, with the potentials In_d, Ga_d_GW, Zn, O and H, at 450 eV, in a periodic amorphous cell of about 72 metal atoms, made self-consistent at the one k-point (¼, ¼, ¼). Each run begins with a rough one in PBEsol, which in a charged cell gives a BRMIX warning, as it starts from neutral atoms. Every run is a single point at a structure that r²SCAN relaxed in our DFT code, in a cell that a learned potential had quenched. A defect's structure is a minimum from a search about one site. It needn't be the lowest there, nor its charge the stable one. The cell has one defect for about 100 O, and a uniform background cancels any charge. Its O are matched to the perfect film's by the least movement, which also names any vacant site, and a distance from the defect is from the nearest of that site and its H. r²SCAN and LAK are meta-GGAs, and HSE06 is a screened hybrid. A quadrupole coupling, as NMR sees it, is C_Q = eQV_zz/h, where V_zz is the largest principal value in size of the electric field gradient at the nucleus, with the atoms at rest and no spin. η is that tensor's asymmetry, from 0 to 1, and near 1 the sign of C_Q means little. Q is 2.85783 for ²H, −25.58 for ¹⁷O, 772 for ¹¹⁵In, 107 for ⁷¹Ga and 122 for ⁶⁷Zn, in mb (Pyykkö, Mol. Phys. 116, 1328, 2018), the last good to 8%. The cores are frozen, so their polarisation is left out. The atoms described are any H, any hydroxyl's O, the nearest metal to any H on metal and, where electrons are trapped, the nearby metal or pair of metals whose spheres gain most s electrons in r²SCAN. Beside an H, those must also match the metals that hold the electrons in our DFT code. If that leaves no O or no metal, the most changed one is added, which is that within 4 Å whose 1s level the defect moves most, up or down. In, Ga and Zn count as bonded to O within 2.65, 2.35 and 2.5 Å, and to H within 2.45, 2.2 and 2.25, and H to O within 1.3.", "film's_making": "The film is modelled by 7 cubic, periodic and stoichiometric cells of 162 atoms, with no surface and no hydrogen of their own. A learned potential cooled each from a melt, at 10 K/ps from 1,900 to 700 K, at no pressure. 1 more of this film's cells was dropped for beginning to crystallise. r²SCAN relaxed the cells to zero pressure, though a cube keeps a shear stress of about 1 GPa, and aged them: it put a vacancy (neutral, and +2) or a proton at each O, or a hydride beside each metal atom, relaxed, undid that and relaxed again, and kept any form that was over 0.04 eV lower with no O–O or metal–metal bond. A wider search can still find lower ones. A sputtered or ALD film isn't made so, and its structure may differ.", "known_errors": "Against PySCF's r²SCAN with all electrons in 11 small molecules, the gradients at In, Ga and Zn were on average 10 to 12% too small with the usual potentials, and 2 to 4% with semicore ones, which free the next s and p shells. With either they were about 4% too small at O, and 3% too large at H. In four cells of amorphous InGaZnO₄, semicore potentials raised In's by 10%, Ga's by 9% and Zn's by 4%. No value here is corrected for that. In five defects' cells with the usual potentials, a cutoff of 600 eV or four k-points moved an element's in r²SCAN by under 1% on average. No larger cell was tried, and no second code has repeated a film.", "lab_check": "Against seven measured couplings of Zn, Ga and O in crystalline oxides and hydroxides, r²SCAN's median miss was 20%, which misses our bar of 15%, LAK's 20% and HSE06's 18%. r²SCAN's were 20 to 26% too small at three Ga, 43% at the one Zn, and up to 17% too large at three O. With semicore potentials, which we tried afterwards, its median miss was 18%. We found none at In or H, or in a film.", "series": "Quadrupole couplings: split H₂ molecules in amorphous In–Ga–Zn oxide (In:Ga:Zn = 5:1:6)", "cell": {"name": "cell 7, site 109", "atoms_with_no_defect": "In30 Ga6 Zn36 O90", "side_Å": 12.73, "film's_density_g/cm³": 6.14}, "charge": "0", "hydrogen_is": "one H on metal and a hydroxyl", "atoms_within_4_Å_of_the_defect_or_described_below,_by_their_numbers_in_this_cell,_xyz_in_Å": "H 162: 0.00 0.00 0.00; H 163: 0.51 0.44 1.59; O 109: 0.58 0.06 2.49; Zn 65: -0.20 -1.15 -1.21; Zn 39: 0.03 1.65 -0.64; O 126: 1.78 2.10 0.29; In 7: -0.98 -1.29 3.01; Zn 47: 0.87 1.11 4.18; O 148: -1.93 1.91 -0.30; Zn 37: -2.74 0.03 -0.04; O 74: 0.09 1.14 -2.57; O 118: -2.12 -0.75 -1.75; In 11: 2.46 -1.34 2.77; O 146: -0.60 -2.94 -0.34; O 161: 1.35 -1.41 -2.38; O 131: -2.44 -1.10 1.55; O 147: 2.25 -2.12 0.77; O 89: 2.11 2.40 3.63; O 110: -0.34 3.59 2.28; In 3: 1.72 3.52 1.92; O 105: 3.84 0.11 2.14; O 82: -2.48 1.36 3.01; O 158: 0.79 -2.46 3.54; In 4: -2.09 2.82 1.56; In 0: 3.76 1.40 0.58; In 14: 3.04 -1.56 -1.06; O 106: 2.04 -0.42 4.75; O 100: 3.32 0.61 -1.49; Zn 66: -1.82 0.43 -3.21; Zn 58: -2.12 -2.95 0.87; Zn 70: 1.18 -3.64 0.30; O 102: 0.54 3.61 -1.53", "nuclei": [{"nucleus": "²H of atom 162", "is": "an H on metal", "neighbours_(and_how_many_O_each_metal_has)": "Zn at 1.68 Å (3 O), Zn at 1.77 Å (4 O); nearest O at 2.55 and 2.73 Å; H at 1.73 Å", "C_Q_MHz": {"r²SCAN": 0.044, "LAK": 0.045, "HSE06": 0.046}, "η": {"r²SCAN": 0.82, "LAK": 0.81, "HSE06": 0.81}}, {"nucleus": "²H of atom 163", "is": "a hydroxyl's H", "neighbours_(and_how_many_O_each_metal_has)": "nearest O at 0.972 and 2.47 Å; its O has Zn at 2.02 Å (4 O), In at 2.12 Å (5 O), In at 2.37 Å (6 O); H at 1.73 Å", "C_Q_MHz": {"r²SCAN": 0.279, "LAK": 0.279, "HSE06": 0.281}, "η": {"r²SCAN": 0.01, "LAK": 0.01, "HSE06": 0.01}}, {"nucleus": "¹⁷O of atom 109", "is": "a hydroxyl's O", "neighbours_(and_how_many_O_each_metal_has)": "Zn at 2.02 Å (4 O), In at 2.12 Å (5 O), In at 2.37 Å (6 O); H at 0.972 Å", "from_the_defect_Å": 0.97, "in_the_perfect_film": "Zn at 1.94 Å (4 O), In at 2.03 Å (5 O), In at 2.22 Å (6 O)", "moved_from_there_Å": 0.14, "in_the_perfect_film_in_r²SCAN": {"C_Q_MHz": 2.52, "η": 0.96}, "C_Q_MHz": {"r²SCAN": -6.08, "LAK": -6.23, "HSE06": -6.14}, "η": {"r²SCAN": 0.24, "LAK": 0.21, "HSE06": 0.26}}, {"nucleus": "⁶⁷Zn of atom 65", "is": "the nearest metal to an H on metal", "neighbours": "O at 1.96, 2.03 and 2.03 Å; H at 1.68 Å; nearest metal Zn at 2.87 Å", "from_the_defect_Å": 1.68, "in_the_perfect_film": "O at 1.92, 1.96, 2.01 and 2.15 Å; nearest metal In at 2.89 Å", "moved_from_there_Å": 0.84, "in_the_perfect_film_in_r²SCAN": {"C_Q_MHz": -23.1, "η": 0.74}, "C_Q_MHz": {"r²SCAN": 13.8, "LAK": 14.2, "HSE06": 14.2}, "η": {"r²SCAN": 0.85, "LAK": 0.83, "HSE06": 0.84}}], "other_atoms_within_4_Å": {"columns": "the atom (and its neighbours), its distance from the defect in Å, C_Q in MHz in the perfect film in r²SCAN, the same here in r²SCAN, LAK and HSE06, and η here in r²SCAN", "rows": ["Zn 39 (4 O and 1 H, was 4 O) 1.77 -21.9 -7.0 -7.2 7.2 0.96", "O 126 (In3Zn) 2.47 3.52 3.26 3.05 3.44 0.38", "In 7 (5 O) 2.68 303 -186 -185 -199 0.68", "Zn 47 (4 O) 2.70 13.9 19.6 19.9 20.0 0.28", "O 148 (InZn3) 2.73 -1.95 -2.56 -2.46 -2.68 0.81", "Zn 37 (4 O) 2.74 23.1 22.2 22.8 22.6 0.48", "O 74 (InZn3) 2.82 -1.92 -2.26 -2.15 -2.41 0.51", "O 118 (Zn4) 2.85 -2.07 1.92 1.83 1.98 0.89", "In 11 (6 O) 2.89 -121 -138 -137 -145 0.83", "O 146 (InZn3) 3.02 -1.22 1.37 1.31 1.45 0.61", "O 161 (In2Zn2) 3.08 4.71 3.94 3.75 4.08 0.33", "O 131 (InZn3) 3.09 -2.30 2.81 2.58 2.96 0.97", "O 147 (In2Zn) 3.19 4.12 4.55 4.18 4.80 0.64", "O 89 (InGaZn) 3.25 4.95 4.95 4.59 5.17 0.59", "O 110 (In3) 3.34 5.05 5.53 5.05 5.86 0.28", "In 3 (6 O) 3.34 187 155 153 162 0.36", "O 105 (In2Zn) 3.39 5.31 5.44 5.07 5.67 0.35", "O 82 (InGaZn, was In2GaZn) 3.43 2.85 3.78 3.44 4.01 0.55", "O 158 (In2GaZn) 3.50 -1.91 1.75 1.65 1.91 0.94", "In 4 (4 O, was 5 O) 3.52 77 -102 -101 -106 0.60", "In 0 (5 O) 3.54 180 181 181 191 0.27", "In 14 (5 O) 3.58 -143 -125 -126 -135 0.49", "O 106 (In2Zn2) 3.62 -1.99 -1.97 -1.88 -2.01 0.71", "O 100 (In3Zn) 3.69 3.11 3.10 2.92 3.27 0.72", "Zn 66 (4 O) 3.71 42.2 42.4 43.0 42.9 0.88", "Zn 58 (4 O) 3.74 13.2 18.4 18.9 18.7 0.33", "Zn 70 (4 O) 3.84 18.6 21.5 21.7 21.8 0.69", "O 102 (In2Zn2) 3.96 3.04 3.20 3.00 3.42 0.42"]}, "run_times": ["r²SCAN ground state, with core levels and field gradients, in VASP, 2 runs (162 to 164 atoms): 623 to 640 s each on 16 vCPUs (AMD EPYC, Intel Xeon).", "LAK ground state, with core levels and field gradients, in VASP (164 atoms): 849 s on 16 vCPUs (AMD EPYC).", "HSE06 ground state, with core levels and field gradients, in VASP (164 atoms): 2,718 s on 16 vCPUs (AMD EPYC)."]}